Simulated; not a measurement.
{"step": "CH3N(CH3)CH2C(CH3)O* → CH3CCH2N(CH3)CH3* + O*", "face": "NiAl(100)", "about": "Part of a network of reactions for the thermal atomic layer deposition of NiAl on itself. The slab was cut from the crystal at rev-vdW-DF2's lattice (a = 2.881 Å), and is 8.6 Å thick, with its lowest 57% of atoms held and Al outermost. In rev-vdW-DF2 its surface energy is 26% above that of the lowest face that was tried, (110), at chemical potentials midway between those of the film's equilibria with its two neighbouring solids. In rev-vdW-DF2's tests of this slab with Cl, CO and an adatom, a finer k-mesh than the energies' moved an energy of adsorption by up to 0.02 eV (1.4%), a wider cell (where the site was the same) by 0.007 eV (0.4%), and more held layers by 0.03 eV (1.9%), where the percentages are of those energies' mean size.", "method": "Plane-wave PAW DFT in our DFT code. rev-vdW-DF2 made the structures and vibrations, from starts that learned potentials proposed, and r²SCAN+rVV10, optB88-vdW and RPBE are single points on those structures. optB88-vdW is close kin to rev-vdW-DF2, so their agreement shows little, and RPBE has no dispersion, so it binds large fragments too weakly. A star marks what is adsorbed. Each fragment is alone in its cell on a clean face, where a film that grows is crowded and rough. Energies are electronic, with no zero-point energy unless they say so. The slab is Al48Ni36, with its lowest 48 atoms held, in a cell of 1.00 nm² by 25 Å, with a dipole correction. Its k-mesh is 2×2 shifted for structures and 3×3 shifted for energies, which are extrapolated from a Gaussian smearing of 0.2 eV. Each energy had a search for lower electronic states. rev-vdW-DF2's also tested for a magnet, and the other methods have spin only where it found one. Wavenumbers are with the slab held still, so by the reduced mass the stretch of a bond to one of its atoms is too low, by up to about half where that atom is much the lighter. Reactants and products are each at their lowest found, and apart, from runs that aren't among those timed here. Free molecules and solids were relaxed in rev-vdW-DF2 too, in cells and meshes of their own, and each method has one cutoff for them and the slab. Atoms count as bonded within 1.22 times the sum of their covalent radii plus 0.1 Å, and hollows of different stacking aren't told apart.", "search": "The learned potential PET-MAD began 18 scans and 40 guesses with the bonds half made, and refined the lowest, which it also tried at 24 other places. Another learned potential climbed from 32 copies of the lowest tops. DFT tried 2 of the lowest paths, and a lower one may exist. Moves between sites and conformers are taken to be faster than the step. One calculator jumped between all these structures, which is the likely cause of any warning on its trajectory's energy.", "known_errors": ["Against 15 barriers of small molecules on Ru, Rh, Ir and NiAl, derived from measurements (three are those of functionals that match molecular beams, one of them RPBE), the mean absolute error was 0.41 eV (46% of the mean size) in rev-vdW-DF2, 0.50 (55%) in r²SCAN+rVV10, 0.35 (39%) in optB88-vdW and 0.16 (18%) in RPBE. On average rev-vdW-DF2 put the 7 from the gas 0.56 eV (77%) too low, the 5 splittings on the surface 0.29 eV (31%) too low and the 3 recombinations 0.28 eV (22%) too high. In rev-vdW-DF2, 29 differences between them of over 0.2 eV (0.87 on average) were 58% off, and 86% had the right sign. So rev-vdW-DF2 missed our pass mark (0.2 eV and 25%, with differences under 50% off and 85% right in sign). RPBE met it. Trends between faces are barely tested. No measured case had a halogen, a precursor or a large ligand, or was on Mo or a silicide.", "A random 162 steps were searched again on PET-MAD alone, about three times as hard and from another seed. In rev-vdW-DF2 its top was over 0.1 eV lower (about 14% of a typical barrier) in 24, and that much higher in 11. Only 10 of the lower ones were converged saddles that lead to the products, and those were at most 0.5 eV lower.", "As a test of the program alone, VASP made r²SCAN+rVV10 single points on the same structures for 1099 steps of smaller fragments without spin. Its barriers differed from our DFT code's by a mean 0.004 eV (0.6% of their mean size), and by at most 0.03."], "outcome": "The top is a saddle that was converged on DFT's forces, with a negative curvature along its mode. DFT relaxations from its two sides gave the structures before and after it. Those could stop at 0.05 eV/Å, so either may be a shelf and no true minimum.", "top_above_the_reactants_eV": {"rev-vdW-DF2": 0.75, "r²SCAN+rVV10": 0.82, "optB88-vdW": 0.69, "RPBE": 0.8, "range": "0.13 eV, 17% of their mean size (0.13 eV without RPBE)"}, "top_above_the_free_molecule_eV": {"rev-vdW-DF2": -2.62, "r²SCAN+rVV10": -2.82, "optB88-vdW": -2.82, "RPBE": -1.02, "range": "1.80 eV, 78% of their mean size (0.20 eV without RPBE)", "signs": "agree"}, "reaction_energy_eV": {"rev-vdW-DF2": -1.04, "r²SCAN+rVV10": -1.03, "optB88-vdW": -1.14, "RPBE": -1.06, "range": "0.11 eV, 10% of their mean size (0.11 eV without RPBE)", "signs": "agree"}, "rates": {"about": "By transition-state theory, at kT/h over the highest in free energy of the top and the two sides, with no tunnelling, diffusion or count of equivalent paths. Where two fragments meet, a constant is per site, and is to be multiplied by both coverages. The adsorbate's atoms vibrate harmonically on a rigid slab, with imaginary modes and those under 50 cm⁻¹ raised to that, which understates the entropy of what is loosely bound.", "°C": [200, 300, 400], "forward": {"rev-vdW-DF2_zero_point_change_to_the_top_eV": -0.07, "rev-vdW-DF2_prefactor_over_the_top_at_300_°C_per_s": "1.2e+13", "log10_rate_constant_per_s": {"rev-vdW-DF2": [5.7, 7.1, 8.0], "r²SCAN+rVV10": [5.1, 6.5, 7.6], "optB88-vdW": [6.4, 7.6, 8.5], "RPBE": [5.2, 6.7, 7.7], "range": [1.3, 1.1, 0.9], "range_without_RPBE": [1.3, 1.1, 0.9]}}, "backward": {"rev-vdW-DF2_zero_point_change_to_the_top_eV": -0.01, "rev-vdW-DF2_prefactor_over_the_top_at_300_°C_per_s": "9.0e+12", "log10_rate_constant_per_s": {"rev-vdW-DF2": [-6.1, -2.7, -0.4], "r²SCAN+rVV10": [-6.7, -3.2, -0.8], "optB88-vdW": [-6.5, -3.1, -0.7], "RPBE": [-6.7, -3.3, -0.8], "range": [0.6, 0.6, 0.4], "range_without_RPBE": [0.6, 0.5, 0.4]}}, "from_the_gas": {"about": "Of an ideal gas that is trapped at every collision, and then either leaves or takes this step, on 15 sites a nm².", "collisions_per_site_and_s_at_10_Pa": [8000.0, 7300.0, 6700.0], "log10_chance_per_collision": {"rev-vdW-DF2": [0.0, 0.0, 0.0], "r²SCAN+rVV10": [0.0, 0.0, 0.0], "optB88-vdW": [0.0, 0.0, 0.0], "RPBE": [0.0, 0.0, -0.1], "range": [0.0, 0.0, 0.1], "range_without_RPBE": [0.0, 0.0, 0.0]}}}, "in_rev-vdW-DF2": {"apart": {"CH3N(CH3)CH2C(CH3)O*": "C to 1 Al; O to 1 Al; N to 1 Al", "CH3CCH2N(CH3)CH3*": "C to 2 Al; N to 1 Al", "O*": "O to 2 Al"}, "along_the_path": {"before": {"eV_against_the_top_on_the_structures_mesh": -0.55, "parting_C5–O6_Å": 1.5, "bonded": "C to 1 Al; O to 2 Al; N to 1 Al"}, "top": {"eV_against_the_top_on_the_structures_mesh": 0.0, "parting_C5–O6_Å": 2.14, "bonded": "C to 1 Al; O to 2 Al; N to 1 Al"}, "after": {"eV_against_the_top_on_the_structures_mesh": -1.64, "parting_C5–O6_Å": 4.62, "bonded": "C to 2 Al; O to 2 Al; N to 1 Al"}}, "at_the_top": {"bonds_to_the_slab_Å": {"C5–Al(s)": [2.03], "O6–Al(s)": [1.82, 1.88], "N10–Al(s)": [2.16]}, "own_bonds_Å": {"C1–C5": 1.5, "C5–C7": 1.5, "C7–N10": 1.5, "N10–C11": 1.49, "N10–C15": 1.49}, "bader_charge_e": -2.1, "bader_charges_e": {"C1": 0.01, "C5": -0.5, "O6": -1.47, "C7": 0.27, "N10": -1.1, "C11": 0.26, "C15": 0.27}, "work_function_eV": {"clean": 4.22, "with_it": 3.1}, "largest_move_of_a_slab_atom_Å": 0.22, "wavenumbers_cm-1": "341i 90 103 122 140 190 197 238 245 256 294 306 354 389 427 454 483 499 546 808 882 920 928 972 982 1077 1081 1108 1134 1173 1202 1263 1325 1332 1376 1394 1400 1409 1411 1419 1431 1434 1463 2865 2876 2900 2904 2915 2917 2958 2971 2990 3009 3046", "structure_Å": "C1 0.00 0.00 2.80; H2 0.08 -0.95 2.25; H3 0.76 0.02 3.61; H4 -1.00 -0.03 3.28; C5 0.08 1.21 1.92; O6 2.09 0.90 1.29; C7 0.08 2.45 2.76; H8 -0.98 2.75 2.84; H9 0.45 2.26 3.79; N10 0.83 3.66 2.25; C11 2.21 3.61 2.81; H12 2.67 2.64 2.56; H13 2.16 3.71 3.90; H14 2.81 4.43 2.39; C15 0.19 4.87 2.85; H16 -0.84 4.97 2.47; H17 0.76 5.76 2.56; H18 0.18 4.77 3.95; Al(s) -0.76 1.25 0.07; Al(s) 1.67 -0.31 -0.01; Al(s) 3.09 1.90 0.05; Al(s) 0.79 3.71 0.09"}}, "notes": ["No barrier was sought between the gas and its adsorbed state."], "run_times": ["a search for a fragment's poses with the learned potential PET-MAD (102 atoms): 610 s on 16 vCPUs (AMD EPYC).", "a search for a step's saddles with the learned potential PET-MAD (102 atoms): 405 s on 16 vCPUs (AMD EPYC).", "rev-vdW-DF2 search for a saddle and its ends in our DFT code, with the learned potential PET-MAD choosing the steps (102 atoms): 489 s on 16 vCPUs (AMD EPYC).", "rev-vdW-DF2 relaxation of a slab in our DFT code (84 atoms): 53 s on 16 vCPUs (Intel Xeon).", "rev-vdW-DF2 single point on a slab in our DFT code, with a search for lower electronic states, 3 runs (84 to 102 atoms): 25 to 516 s each on 16 vCPUs (AMD EPYC, Intel Xeon).", "r²SCAN+rVV10 single point on a slab in our DFT code, with a search for lower electronic states, 2 runs (84 to 102 atoms): 214 to 372 s each on 16 vCPUs (Intel Xeon).", "optB88-vdW single point on a slab in our DFT code, with a search for lower electronic states, 2 runs (84 to 102 atoms): 37 to 98 s each on 16 vCPUs (AMD EPYC, Intel Xeon).", "RPBE single point on a slab in our DFT code, with a search for lower electronic states, 2 runs (84 to 102 atoms): 58 to 78 s each on 16 vCPUs (Intel Xeon).", "searches for saddles and their ends with a learned potential, and not DFT (102 atoms): 15 s on one shared H100.", "rev-vdW-DF2 force constants of an adsorbate by finite differences in our DFT code, 3 runs (102 atoms): 521 to 1,042 s each on 16 vCPUs (AMD EPYC, Intel Xeon)."]}